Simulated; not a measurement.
{"material": "amorphous SiO₂/largely crystalline HfO₂ with an oxide layer of 75% La and 25% Dy", "family": "dipole layers between amorphous silica and largely crystalline hafnia", "design": {"dopant": "La", "codopant": "Dy", "share": 25}, "added_cations_1e14_per_cm2": {"Dy": 1.81, "La": 5.44}, "method": "Learned potentials made this structure. NEP89 quenched the two films, and PET-MAD relaxed them, and then, with every mass set to 25 u, melted the middle of the stack at 5000 K, held it at 3200 K for 4.5 ps, cooled it to 1400 K in 9 ps and then to 100 K, and relaxed it. r²SCAN in our DFT code at 500 eV (PAW, Γ point, dipole correction) then relaxed it for up to 12 steps, towards 0.12 eV/Å. Atoms tagged 0 stayed where the potentials put them, and those tagged 2 moved as one body. The undoped stacks' and crystalline oxides' values were calculated beforehand in our DFT code, with the same PAW files. A threshold shift is the vacuum step of a blank, which is the same stack with a layer of HfO₂, less this stack's. The learned potential is poor for open 4f shells, so it melted Y in place of Dy, and only the DFT relaxation tells the two apart. There Dy is trivalent, with its 4f electrons held in the core, so their levels are left out of the gap.", "check_against_measurements": "This method missed its check: for six elements, differences between mean shifts were 0.32 V off, where 0.25 was allowed and predicting no change gives 0.44. That supports a large change's direction, and not its size. The other quantities are unchecked. Measured with Dy alone, in other stacks: about −0.25 V from a 1 nm cap, of which an unknown share reached the interface (Van Elshocht et al., Journal of Vacuum Science and Technology B 27, 209, 2009).", "limits": "There is no silicon channel, gate metal or fixed charge, and the layer was put at the interface by hand. The potentials have no explicit long-range electrostatics. PET-MAD's energies favour large dipoles more than r²SCAN's do, so it probably exaggerates differences between layers. The slab's free faces can set its gap. The melt's height is fixed by an assumed volume for each oxide, which the added thickness mostly repeats.", "note": "This is one small glass. Its step scatters from glass to glass by 0.6 to 1.2 V, depending on the layer, so only the mean of many is a prediction. A state's shares are as our DFT code divides it among the atoms, and another division would give other shares.", "caution": "Some of these results are doubtful; see the notes after them.", "zero_of_the_shifts": "The blank only adds HfO₂ to HfO₂, which should shift nothing, yet its vacuum step lies 0.26 ± 0.05 V from that of the stack with no layer, for an unknown cause. So the zero of these shifts is unsure by about that much, and those from the blank were mostly more negative than the measured ones.", "threshold_shift_of_all_cells_V": {"mean": -0.62, "standard_error": 0.06, "cells": 127, "mean_from_the_stack_with_no_layer": -0.359}, "r2SCAN": {"vacuum_step_hafnia_less_silica_eV": -0.619, "slab_gap_eV": 4.496, "highest_filled_state_shares": {"Si": 0.0, "O": 0.95, "Hf": 0.04, "La": 0.01, "Dy": 0.0}, "lowest_empty_state_shares": {"Si": 0.0, "O": 0.39, "Hf": 0.61, "La": 0.0, "Dy": 0.0}, "threshold_shift_V": -0.754, "largest_force_left_eV_per_angstrom": 0.071, "dopants": {"Dy": {"effective_coordination_number": 4.42, "oxygen_bond_angstrom": 2.215, "share_of_its_oxygens_on_Si": 0.75, "share_of_its_oxygens_on_Hf": 0.0}, "La": {"effective_coordination_number": 5.24, "oxygen_bond_angstrom": 2.42, "share_of_its_oxygens_on_Si": 0.33, "share_of_its_oxygens_on_Hf": 0.54}}, "Si_O_Si_bridges": 43, "oxygens_on_one_Si": 10, "O_O_bonds": 0}, "structure_from_the_learned_potentials": {"cell_angstrom": [10.5, 10.5, 30.0], "elements": "Si Si Si O Si O Si O O O O Si Si Si Si O O Si O Si Si O O Si O Si O O Si O O Si O Si O Si Si O Si Si Si O O O O O O O O Si O O O O Si O O O O O O O O O O O O O O O O O O Hf Hf O O O O O O O O O Hf O O O O O O O O Hf O O O Hf O Hf O O Hf O Hf Hf Hf O O O Hf O O Hf Hf O O Hf O O Hf Hf O O O Hf Hf O O Hf Hf O Hf O O O O Hf Hf O O Hf O O La O O La O O O La La O Dy O O O Dy La O O O La", "tags": "10111100011101110101110110100110100001000111000001010100100100000101011121111211211122212221211122121122112222222211222211212111121121211212122111111111111111111111", "positions_angstrom": [[2.616, 7.233, 12.705], [4.583, 10.281, 6.418], [4.565, 6.294, 10.8], [0.57, 0.267, 11.629], [3.165, 7.961, 15.674], [8.21, 3.86, 10.408], [7.96, 3.932, 8.804], [3.571, 0.845, 5.661], [2.392, 4.998, 7.923], [1.58, 3.458, 13.215], [5.803, 6.922, 9.968], [8.321, 3.89, 13.928], [2.43, 1.911, 6.178], [4.099, 0.712, 11.71], [4.298, 3.319, 10.623], [3.301, 0.68, 10.271], [4.439, 0.126, 8.021], [1.621, 4.277, 11.87], [9.932, 1.533, 7.677], [9.191, 4.889, 11.227], [9.598, 10.258, 11.185], [4.235, 7.092, 12.208], [4.771, 2.489, 9.199], [1.546, 10.104, 12.756], [5.021, 4.726, 10.952], [3.667, 1.329, 8.823], [3.244, 6.404, 9.914], [2.744, 3.464, 5.749], [8.448, 7.494, 6.975], [9.047, 2.448, 13.679], [2.966, 0.445, 12.831], [3.612, 7.319, 6.706], [2.505, 7.378, 14.296], [7.721, 10.218, 6.237], [0.664, 5.128, 6.057], [2.115, 6.365, 8.754], [6.062, 6.389, 8.444], [8.574, 10.261, 12.429], [2.249, 4.91, 6.298], [8.604, 1.15, 8.53], [9.87, 1.815, 6.073], [2.706, 3.635, 10.779], [9.84, 8.782, 10.562], [8.954, 6.338, 10.533], [9.361, 3.34, 5.736], [0.924, 1.578, 5.608], [7.606, 2.42, 8.346], [9.434, 7.773, 8.253], [8.337, 8.736, 5.935], [9.874, 7.41, 9.744], [4.711, 6.505, 7.584], [4.754, 2.256, 11.804], [7.852, 10.403, 7.85], [3.788, 6.608, 16.275], [9.651, 4.77, 6.479], [9.295, 4.494, 8.052], [0.774, 6.635, 9.562], [6.132, 10.405, 5.892], [3.072, 6.178, 5.649], [6.736, 3.513, 13.836], [4.128, 8.732, 6.119], [7.008, 7.414, 7.669], [8.808, 6.131, 6.145], [6.715, 4.896, 8.434], [2.352, 7.602, 7.715], [2.18, 8.725, 16.709], [8.712, 0.802, 5.494], [1.974, 8.61, 12.146], [2.51, 1.845, 7.805], [8.953, 0.797, 10.071], [8.699, 4.971, 12.749], [0.19, 4.32, 11.092], [8.647, 1.609, 24.433], [3.108, 6.799, 20.356], [8.435, 10.309, 20.351], [6.277, 5.149, 16.965], [1.939, 6.388, 18.652], [8.616, 3.36, 22.478], [1.95, 5.121, 20.748], [6.561, 3.228, 18.937], [0.962, 8.595, 24.506], [4.367, 10.064, 18.809], [7.109, 7.074, 18.652], [4.518, 8.603, 20.894], [4.771, 5.097, 22.963], [8.65, 8.602, 24.442], [8.614, 10.349, 22.486], [4.235, 9.138, 15.319], [5.891, 3.351, 22.666], [3.401, 1.602, 24.445], [8.619, 6.86, 22.477], [4.236, 1.65, 20.57], [0.646, 6.854, 22.677], [3.228, 3.576, 20.376], [4.019, 4.192, 18.534], [9.742, 5.075, 20.861], [3.402, 8.593, 24.433], [7.36, 6.851, 24.059], [1.831, 0.354, 19.004], [10.026, 5.106, 22.964], [9.56, 10.497, 18.681], [7.276, 5.16, 20.417], [7.355, 3.355, 24.059], [3.367, 6.831, 22.485], [8.471, 6.88, 20.346], [3.108, 10.144, 20.38], [10.027, 8.6, 22.976], [3.361, 10.354, 22.488], [3.362, 3.342, 22.479], [3.4, 5.088, 24.439], [10.027, 1.603, 22.971], [0.96, 1.604, 24.501], [0.957, 5.103, 24.497], [7.358, 10.353, 24.067], [5.824, 8.56, 19.295], [9.672, 6.505, 18.72], [0.639, 3.353, 22.68], [2.111, 10.349, 24.076], [6.211, 8.598, 24.49], [0.64, 10.35, 22.693], [8.218, 3.299, 20.365], [5.867, 5.253, 18.928], [6.206, 5.102, 24.488], [3.176, 3.618, 15.856], [8.647, 5.11, 24.43], [0.465, 4.944, 19.199], [5.74, 1.359, 19.072], [7.503, 8.14, 14.793], [7.214, 8.573, 20.72], [2.11, 6.845, 24.07], [2.853, 5.117, 17.144], [7.216, 1.502, 20.614], [4.77, 1.602, 22.969], [9.723, 8.585, 20.741], [6.208, 1.608, 24.492], [9.802, 1.575, 20.787], [4.581, 6.919, 18.951], [4.778, 8.597, 22.966], [0.221, 1.642, 18.754], [5.886, 10.352, 22.682], [1.609, 3.092, 19.293], [2.111, 3.349, 24.068], [5.892, 6.847, 22.668], [4.569, 5.095, 20.836], [9.11, 9.939, 14.989], [9.644, 8.397, 16.509], [0.857, 10.13, 14.191], [2.976, 0.45, 16.743], [5.419, 10.346, 12.002], [2.021, 8.494, 20.363], [6.776, 0.467, 14.46], [0.481, 8.518, 18.386], [8.236, 6.596, 16.428], [6.919, 10.242, 18.789], [7.139, 1.497, 12.685], [4.99, 1.581, 17.218], [0.89, 4.73, 17.061], [8.872, 4.53, 15.301], [5.858, 9.12, 13.89], [0.615, 3.254, 15.221], [0.742, 1.508, 16.789], [1.941, 5.858, 12.225], [9.508, 3.367, 18.792], [5.524, 3.344, 15.88]]}, "structure_after_r2SCAN": {"cell_angstrom": [10.5, 10.5, 30.0], "elements": "Si Si Si O Si O Si O O O O Si Si Si Si O O Si O Si Si O O Si O Si O O Si O O Si O Si O Si Si O Si Si Si O O O O O O O O Si O O O O Si O O O O O O O O O O O O O O O O O O Hf Hf O O O O O O O O O Hf O O O O O O O O Hf O O O Hf O Hf O O Hf O Hf Hf Hf O O O Hf O O Hf Hf O O Hf O O Hf Hf O O O Hf Hf O O Hf Hf O Hf O O O O Hf Hf O O Hf O O La O O La O O O La La O Dy O O O Dy La O O O La", "tags": "10111100011101110101110110100110100001000111000001010100100100000101011121111211211122212221211122121122112222222211222211212111121121211212122111111111111111111111", "positions_angstrom": [[2.554, 7.096, 12.606], [4.583, 10.281, 6.418], [4.56, 6.249, 10.795], [0.611, 0.22, 11.615], [3.098, 7.394, 15.54], [8.174, 3.848, 10.398], [7.96, 3.932, 8.804], [3.571, 0.845, 5.661], [2.392, 4.998, 7.923], [1.581, 3.375, 13.132], [5.806, 6.886, 9.977], [8.342, 3.622, 13.752], [2.43, 1.911, 6.178], [4.126, 0.608, 11.646], [4.284, 3.264, 10.632], [3.288, 0.626, 10.237], [4.439, 0.126, 8.021], [1.588, 4.169, 11.779], [9.932, 1.533, 7.677], [9.185, 4.838, 11.213], [9.64, 10.197, 11.17], [4.206, 7.017, 12.215], [4.771, 2.489, 9.199], [1.591, 9.98, 12.693], [4.982, 4.679, 10.969], [3.667, 1.329, 8.823], [3.26, 6.419, 9.889], [2.744, 3.464, 5.749], [8.448, 7.494, 6.975], [9.091, 2.24, 13.334], [3.031, 0.286, 12.797], [3.612, 7.319, 6.706], [2.269, 7.129, 14.169], [7.721, 10.218, 6.237], [0.664, 5.128, 6.057], [2.115, 6.365, 8.754], [6.062, 6.389, 8.444], [8.626, 10.065, 12.411], [2.249, 4.91, 6.298], [8.604, 1.15, 8.53], [9.87, 1.815, 6.073], [2.686, 3.533, 10.705], [9.921, 8.752, 10.515], [8.97, 6.315, 10.559], [9.361, 3.34, 5.736], [0.924, 1.578, 5.608], [7.606, 2.42, 8.346], [9.434, 7.773, 8.253], [8.337, 8.736, 5.935], [9.88, 7.369, 9.734], [4.711, 6.505, 7.584], [4.742, 2.159, 11.779], [7.852, 10.403, 7.85], [3.61, 5.929, 15.942], [9.651, 4.77, 6.479], [9.295, 4.494, 8.052], [0.758, 6.574, 9.532], [6.132, 10.405, 5.892], [3.072, 6.178, 5.649], [6.772, 3.228, 13.615], [4.128, 8.732, 6.119], [7.008, 7.414, 7.669], [8.808, 6.131, 6.145], [6.715, 4.896, 8.434], [2.352, 7.602, 7.715], [2.159, 8.115, 16.636], [8.712, 0.802, 5.494], [1.971, 8.503, 12.047], [2.51, 1.845, 7.805], [8.943, 0.756, 10.082], [8.704, 4.873, 12.742], [0.152, 4.214, 11.012], [8.502, 0.808, 24.185], [3.0, 6.0, 20.101], [8.286, 9.505, 20.106], [6.126, 4.369, 16.701], [1.839, 5.61, 18.393], [8.472, 2.558, 22.231], [1.818, 4.334, 20.485], [6.435, 2.439, 18.714], [0.818, 7.794, 24.259], [4.246, 9.305, 18.594], [6.988, 6.3, 18.392], [4.39, 7.798, 20.645], [4.627, 4.296, 22.715], [8.506, 7.8, 24.195], [8.47, 9.547, 22.239], [4.206, 8.555, 15.211], [5.747, 2.549, 22.419], [3.257, 0.8, 24.197], [8.475, 6.058, 22.23], [4.101, 0.864, 20.335], [0.502, 6.052, 22.43], [3.089, 2.786, 20.133], [3.872, 3.431, 18.313], [9.614, 4.294, 20.604], [3.258, 7.791, 24.185], [7.216, 6.049, 23.812], [1.671, -0.403, 18.818], [9.882, 4.304, 22.716], [9.406, 9.69, 18.43], [7.144, 4.385, 20.164], [7.211, 2.553, 23.811], [3.223, 6.029, 22.237], [8.349, 6.08, 20.092], [2.984, 9.361, 20.145], [9.882, 7.799, 22.728], [3.217, 9.553, 22.24], [3.218, 2.54, 22.232], [3.256, 4.287, 24.191], [9.883, 0.801, 22.724], [0.816, 0.802, 24.254], [0.813, 4.302, 24.249], [7.214, 9.551, 23.819], [5.687, 7.775, 19.052], [9.554, 5.739, 18.451], [0.495, 2.551, 22.433], [1.967, 9.547, 23.829], [6.067, 7.797, 24.243], [0.496, 9.549, 22.445], [8.068, 2.52, 20.124], [5.749, 4.453, 18.66], [6.062, 4.3, 24.241], [3.1, 2.79, 15.668], [8.503, 4.308, 24.182], [0.35, 4.162, 18.931], [5.613, 0.562, 18.843], [7.401, 7.907, 14.7], [7.074, 7.771, 20.474], [1.966, 6.043, 23.822], [2.796, 4.373, 16.875], [7.076, 0.695, 20.374], [4.626, 0.801, 22.721], [9.592, 7.789, 20.496], [6.064, 0.806, 24.244], [9.649, 0.773, 20.548], [4.459, 6.126, 18.675], [4.634, 7.795, 22.719], [0.041, 0.864, 18.561], [5.742, 9.55, 22.435], [1.468, 2.281, 19.072], [1.966, 2.547, 23.82], [5.748, 6.046, 22.42], [4.437, 4.306, 20.594], [9.169, 9.464, 15.03], [9.664, 7.709, 16.205], [0.943, 10.008, 14.152], [2.794, -0.135, 16.573], [5.438, 10.214, 11.875], [1.914, 7.7, 20.129], [6.642, 0.342, 14.378], [0.404, 7.746, 18.224], [8.057, 6.072, 16.185], [6.793, 9.441, 18.531], [7.168, 1.25, 12.535], [4.88, 0.827, 17.0], [0.86, 3.918, 16.835], [8.879, 4.068, 15.195], [5.797, 8.923, 13.812], [0.542, 2.555, 14.963], [0.426, 0.758, 16.578], [1.913, 5.755, 12.028], [9.359, 2.592, 18.566], [5.489, 2.525, 15.565]]}, "notes_on_the_results": {"known_limit": "Where our DFT code holds a lanthanide's 4f shell in the core, it uses pslibrary's PAW files with an added f projector. That projector was set by agreement with VASP, so a repeat in VASP isn't wholly independent. "}, "run_times": ["melt and quench of 2 cells with the learned potential PET-MAD, 64 runs (164 atoms): 2,838 to 6,521 s each on 4 vCPUs (AMD EPYC, Intel Xeon).", "r²SCAN relaxation in our DFT code, 127 runs (164 atoms): 148 to 838 s each on 16 vCPUs (AMD EPYC, Intel Xeon).", "HSE06 single point in our DFT code, 4 runs (164 atoms): 502 to 893 s each on 16 vCPUs (AMD EPYC, Intel Xeon)."]}